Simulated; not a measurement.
{"formula": "Rb3K2IO6", "space_group": "C2/m", "property": "electric field gradients and quadrupole couplings", "method": {"name": "r²SCAN", "program": "dft", "known_error": "In our tests on 74 crystals, 83 quadrupole couplings of various elements lay typically 10% from the measured ones, and within 25% four times in five, though small ones can be far off."}, "notes": ["The gradients are for atoms at rest. Vzz is the tensor's principal value of largest size. A coupling is the size of eQVzz/h, for the isotope's tabulated quadrupole moment Q (Stone, IAEA, INDC(NDS)-0833, 2021). A site's number counts its element's sites in the structure's order.", "Spin–orbit coupling is left out, which can move the gradients at and beside I. In our tests it moved some heavy elements' by next to nothing, and Bi's in Bi₂Se₃ by over half.", "The remaining notes are on the crystal's structure and ground state.", "The gap in r²SCAN is typically 20 to 30% too narrow, by our tests."], "values": {"sites": {"Rb1": {"Vzz_1e21_V_per_m2": -20.4, "asymmetry": 0.21, "isotope": "87Rb", "quadrupole_coupling_size_MHz": 65.9, "highest_NQR_line_MHz": 33.2}, "Rb2": {"Vzz_1e21_V_per_m2": -11.5, "asymmetry": 0.42, "isotope": "87Rb", "quadrupole_coupling_size_MHz": 37.1, "highest_NQR_line_MHz": 19.1}, "K": {"Vzz_1e21_V_per_m2": 5.3, "asymmetry": 0.08, "isotope": "39K", "quadrupole_coupling_size_MHz": 7.73, "highest_NQR_line_MHz": 3.87}, "I": {"Vzz_1e21_V_per_m2": -0.37, "asymmetry": 0.56, "Vzz_axis": "towards a neighbouring O", "isotope": "127I", "quadrupole_coupling_size_MHz": 6.22, "highest_NQR_line_MHz": 1.77}, "O1": {"Vzz_1e21_V_per_m2": 15.5, "asymmetry": 0.02, "isotope": "17O", "quadrupole_coupling_size_MHz": 9.59, "highest_NQR_line_MHz": 2.88}, "O2": {"Vzz_1e21_V_per_m2": 15.5, "asymmetry": 0.02, "isotope": "17O", "quadrupole_coupling_size_MHz": 9.57, "highest_NQR_line_MHz": 2.87}}}, "structure": {"cell": {"a": 6.507, "b": 11.102, "c": 6.475, "beta": 109.46}, "sites": [["Rb", "2a", 0, 0, 0], ["Rb", "4g", 0, 0.3252, 0], ["K", "4h", 0, 0.1653, 0.5], ["I", "2d", 0, 0.5, 0.5], ["O", "4i", 0.3229, 0, 0.6842], ["O", "8j", 0.1814, 0.378, 0.6794]], "relaxed_in": "r²SCAN", "starting_structure": "a calculated one from the Alexandria database"}, "ground_state": {"method": "r²SCAN", "program": "dft", "energy_above_hull_meV_per_atom": 1, "magnetic_order": "none"}, "notes_on_the_results": {"notes": ["By Löwdin's projections, I's p orbital along the axis of Vzz holds 0.85 electrons, and the two across it 0.84 each on average. These counts move charge from anions to cations, so they compare only between sites with like neighbours, and to about 0.03 electron. In our tests an imbalance of under 0.2 electron followed the gradient poorly."]}, "run_times": {"this_property": ["r²SCAN single point with electric field gradients (12 atoms, 192 k-points): 20 s on 4 vCPUs (Intel Xeon).", "r²SCAN single point (12 atoms, 192 k-points): 24 s on 4 vCPUs (Intel Xeon).", "Together these used 2.9 vCPU-minutes."]}}